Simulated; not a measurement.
{"formula": "ThO2", "space_group": "Fm-3m", "property": "the elastic constants, and the bulk, shear and Young's moduli", "method": {"name": "small strains, starting from the crystal as relaxed in vdW-DF3-opt2", "program": "VASP 6.6.1", "run_in": "vdW-DF3-opt2", "as_run": ["VASP strained the relaxed crystal, in vdW-DF3-opt2."], "in_general": "The cell is strained slightly along each independent direction, its atoms are relaxed, and the elastic constants are read from the stresses, in the ground state's own method and magnetic order. The moduli are Hill's means for a dense polycrystal at 0 K. They say how a perfect crystal gives at first, and nothing of when it yields or breaks. Our DFT code, VASP or ABINIT gives the forces and stresses, and our own scripts fit the constants to them. Outside our DFT code they also relax the atoms, and they correct VASP's stress for its cutoff."}, "notes": ["VASP strained the relaxed crystal, in vdW-DF3-opt2."], "structure": {"cell": {"a": 5.594}, "sites": [["Th", "4a", 0, 0, 0], ["O", "8c", 0.25, 0.25, 0.25]], "relaxed_in": "vdW-DF3-opt2", "starting_structure": "a measured one from the Crystallography Open Database"}, "values": {"bulk_modulus_in_GPa": 197, "shear_modulus_in_GPa": 92, "Young's_modulus_in_GPa": 239}, "notes_on_the_results": {"notes": ["Elastic constants in GPa (atoms relaxed under strains of about 1%): C₁₁ = 360, C₁₂ = 115, C₄₄ = 76.2.", "A polycrystal, by Hill's mean: bulk modulus 197 GPa, shear modulus 92.3 GPa, Young's modulus 239 GPa, Poisson's ratio 0.30."]}, "run_times": {"this_calculation": ["The learned potential PET-OMat, finite-difference Hessian to precondition DFT's relaxation, 2 runs (3 atoms): 8 to 9 s each on 4 vCPUs (Intel Xeon).", "VASP, vdW-DF3-opt2 relaxation in a fixed cell for the elastic constants, 2 runs (3 atoms, 432 k-points, 2 steps): 41 to 52 s each on 16 vCPUs (Intel Xeon).", "Together these used 26 vCPU-minutes."]}}